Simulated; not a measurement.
{"material": "amorphous SiO₂/largely crystalline HfO₂ with an oxide layer of 50% Sc and 50% V", "family": "dipole layers between amorphous silica and largely crystalline hafnia", "design": {"dopant": "Sc", "codopant": "V", "share": 50}, "added_cations_1e14_per_cm2": {"Sc": 3.63, "V": 3.63}, "method": "Learned potentials made this structure. NEP89 quenched the two films, and PET-MAD relaxed them, and then, with every mass set to 25 u, melted the middle of the stack at 5000 K, held it at 3200 K for 4.5 ps, cooled it to 1400 K in 9 ps and then to 100 K, and relaxed it. r²SCAN at 500 eV (PAW, Γ point, dipole correction) then relaxed it for up to 12 steps, towards 0.12 eV/Å. Atoms tagged 0 stayed where the potentials put them, and those tagged 2 moved as one body. The undoped stacks' and crystalline oxides' values were calculated beforehand in the DFT code, with the same PAW files. A threshold shift is the vacuum step of a blank, which is the same stack with a layer of HfO₂, less this stack's.", "check_against_measurements": "This method missed its check: for six elements, differences between mean shifts were 0.32 V off, where 0.25 was allowed and predicting no change gives 0.44. That supports a large change's direction, and not its size. The other quantities are unchecked. Measured with Sc alone, in other stacks: −0.05 V for a whole film of its oxide, with fixed charge taken out (Adachi et al., ECS Transactions 11(4), 157, 2007). No measured shift was compared for V.", "limits": "There is no silicon channel, gate metal or fixed charge, and the layer was put at the interface by hand. The potentials have no explicit long-range electrostatics. PET-MAD's energies favour large dipoles more than r²SCAN's do, so it probably exaggerates differences between layers. The slab's free faces can set its gap. The melt's height is fixed by an assumed volume for each oxide, which the added thickness mostly repeats.", "note": "This is one small glass. Its step scatters from glass to glass by 0.6 to 1.2 V, depending on the layer, so only the mean of many is a prediction. A state's shares are as the DFT code divides it among the atoms, and another division would give other shares.", "zero_of_the_shifts": "The blank only adds HfO₂ to HfO₂, which should shift nothing, yet its vacuum step lies 0.26 ± 0.05 V from that of the stack with no layer, for an unknown cause. So the zero of these shifts is unsure by about that much, and those from the blank were mostly more negative than the measured ones. This layer's mean shift is negative from the blank and positive from the stack with no layer, so the calculation doesn't show which way it moves a threshold.", "threshold_shift_of_all_cells_V": {"mean": -0.174, "standard_error": 0.071, "cells": 126, "mean_from_the_stack_with_no_layer": 0.092}, "r2SCAN": {"vacuum_step_hafnia_less_silica_eV": -1.018, "slab_gap_eV": 1.931, "highest_filled_state_shares": {"O": 0.95, "Si": 0.0, "Hf": 0.04, "Sc": 0.0, "V": 0.0}, "lowest_empty_state_shares": {"O": 0.24, "Si": 0.01, "Hf": 0.0, "Sc": 0.01, "V": 0.74}, "threshold_shift_V": 0.02, "largest_force_left_eV_per_angstrom": 0.093, "dopants": {"Sc": {"effective_coordination_number": 4.1, "oxygen_bond_angstrom": 2.017, "share_of_its_oxygens_on_Si": 0.75, "share_of_its_oxygens_on_Hf": 0.12}, "V": {"effective_coordination_number": 3.92, "oxygen_bond_angstrom": 1.739, "share_of_its_oxygens_on_Si": 0.38, "share_of_its_oxygens_on_Hf": 0.31}}, "Si_O_Si_bridges": 39, "oxygens_on_one_Si": 18, "O_O_bonds": 0}, "structure_from_the_learned_potentials": {"cell_angstrom": [10.5, 10.5, 30.0], "elements": "O O Si Si Si Si O Si O O O Si O O O O O O O O Si Si Si Si O O O O O O O Si O O O O O O Si O Si O O O Si Si Si Si O O Si Si Si O O O Si O O O O O O Si Si Si O O O O O O Hf O O O Hf O Hf O O Hf Hf O Hf O O O O Hf O Hf Hf O O O O O O O O O O O O O O O O Hf O O Hf Hf O Hf O O O O Hf Hf Hf O Hf Hf Hf Hf O O O O O O Hf O O O O Hf Hf O O Hf Sc O O O O O Sc O O O O V V O O O O Sc O V O O V Sc", "tags": "010000111110011101010010010000100010011011011011111011111011000100110000112111222221222122211122112221212111111212222112121212211211222112112121111111111111111111111111", "positions_angstrom": [[1.488, 1.186, 7.238], [3.772, 1.054, 10.655], [5.208, 3.607, 6.582], [2.001, 6.512, 8.803], [0.108, 1.765, 7.932], [2.524, 10.424, 7.012], [10.419, 3.491, 11.525], [0.476, 3.222, 16.946], [1.477, 1.498, 11.79], [3.266, 0.894, 13.412], [6.096, 3.332, 13.101], [10.142, 4.735, 8.232], [2.964, 9.984, 8.53], [9.57, 8.807, 11.817], [5.178, 9.313, 9.95], [0.4, 2.819, 18.559], [0.076, 7.246, 5.438], [9.334, 7.205, 13.972], [6.92, 10.474, 6.45], [8.254, 10.01, 13.72], [5.449, 0.636, 6.784], [6.545, 5.991, 6.723], [6.362, 3.798, 14.653], [3.738, 6.014, 6.447], [5.057, 3.62, 8.198], [6.42, 3.85, 10.427], [7.717, 6.801, 5.967], [5.443, 2.107, 6.105], [2.614, 6.814, 5.614], [1.752, 9.341, 6.08], [2.305, 7.226, 10.251], [5.653, 4.68, 9.261], [9.348, 0.839, 7.423], [1.266, 7.563, 7.806], [6.994, 7.664, 10.416], [9.539, 5.99, 7.411], [3.376, 6.123, 8.032], [3.822, 7.398, 12.374], [9.448, 4.728, 11.124], [9.103, 8.836, 6.553], [6.546, 6.91, 17.182], [0.171, 1.71, 9.538], [10.342, 3.314, 7.452], [9.452, 1.01, 11.832], [6.578, 4.374, 11.954], [9.23, 7.217, 6.367], [2.798, 0.591, 11.926], [8.654, 10.132, 12.177], [4.556, 5.499, 10.075], [9.169, 4.551, 9.529], [0.078, 1.923, 11.148], [4.172, 0.146, 9.409], [2.401, 7.923, 11.754], [8.158, 4.618, 12.075], [10.037, 6.182, 11.496], [1.197, 7.589, 12.749], [10.081, 7.439, 12.533], [7.96, 9.428, 8.647], [2.515, 9.525, 11.56], [7.396, 10.191, 11.137], [6.523, 4.466, 6.156], [3.907, 4.44, 6.019], [3.986, 0.092, 6.264], [6.94, 9.191, 9.953], [1.427, 7.761, 6.19], [8.323, 10.082, 7.221], [0.651, 2.217, 15.724], [5.764, 2.716, 15.697], [5.176, 6.732, 6.256], [1.083, 5.178, 8.843], [6.45, 5.825, 8.374], [5.37, 0.556, 8.404], [7.646, 1.618, 20.41], [7.728, 5.502, 19.048], [7.58, 4.221, 22.74], [9.422, 0.37, 20.869], [5.825, 9.577, 19.14], [9.335, 5.629, 20.931], [7.581, 8.002, 24.118], [0.585, 6.755, 22.537], [4.08, 4.226, 22.749], [5.831, 5.337, 23.023], [4.079, 8.004, 24.124], [2.37, 8.106, 20.668], [5.831, 0.093, 23.031], [0.58, 4.226, 22.749], [9.33, 1.456, 24.511], [6.995, 7.882, 18.459], [2.329, 1.46, 24.519], [4.08, 2.756, 24.142], [5.831, 1.458, 24.509], [0.522, 6.974, 20.407], [7.534, 6.962, 20.43], [5.803, 0.32, 17.227], [2.331, 9.153, 24.555], [2.33, 3.905, 24.562], [3.45, 1.356, 16.326], [2.677, 6.314, 17.289], [9.327, 3.901, 24.56], [0.583, 9.48, 22.739], [4.073, 1.507, 22.556], [4.028, 0.136, 19.082], [2.329, 6.71, 24.502], [5.393, 7.938, 16.539], [7.579, 1.503, 22.554], [7.624, 2.977, 18.858], [2.424, 2.819, 20.236], [5.776, 8.142, 20.636], [0.805, 5.649, 15.161], [2.254, 4.451, 19.087], [5.852, 0.329, 20.849], [4.068, 6.756, 22.538], [9.495, 9.499, 18.7], [0.582, 8.003, 24.124], [5.832, 9.149, 24.55], [2.33, 0.099, 23.036], [7.58, 9.476, 22.732], [9.177, 8.114, 20.237], [9.121, 9.267, 16.803], [4.079, 9.48, 22.739], [2.293, 9.472, 19.195], [0.58, 2.756, 24.143], [5.99, 4.308, 19.141], [9.332, 6.706, 24.491], [0.562, 1.586, 20.389], [9.33, 5.336, 23.023], [2.33, 5.343, 23.028], [4.076, 6.854, 20.467], [5.886, 5.59, 20.866], [5.834, 3.902, 24.561], [5.808, 2.836, 20.664], [4.697, 2.686, 18.384], [5.829, 6.709, 24.489], [0.582, 1.508, 22.556], [7.58, 2.754, 24.139], [4.067, 5.183, 19.26], [9.419, 2.866, 20.668], [9.329, 9.146, 24.549], [2.249, 5.619, 20.884], [9.296, 4.257, 19.219], [9.332, 0.093, 23.032], [2.258, 0.334, 20.888], [7.579, 6.749, 22.535], [4.158, 1.675, 20.422], [5.138, 7.173, 10.762], [0.638, 0.231, 18.848], [4.042, 8.061, 18.72], [1.938, 4.042, 17.029], [7.819, 6.832, 16.166], [7.898, 4.132, 14.864], [2.437, 2.064, 14.793], [6.0, 7.771, 14.058], [2.9, 4.08, 14.657], [2.712, 9.058, 16.874], [3.465, 6.784, 15.034], [4.96, 6.591, 13.814], [2.351, 5.37, 15.608], [5.805, 5.799, 12.296], [0.507, 5.463, 19.049], [5.839, 5.503, 17.442], [9.709, 4.263, 16.964], [9.123, 5.494, 15.391], [0.686, 8.224, 18.78], [3.642, 7.716, 16.904], [7.66, 0.006, 19.089], [5.528, 5.231, 14.745], [4.974, 1.72, 16.923], [8.302, 8.67, 15.142]]}, "structure_after_r2SCAN": {"cell_angstrom": [10.5, 10.5, 30.0], "elements": "O O Si Si Si Si O Si O O O Si O O O O O O O O Si Si Si Si O O O O O O O Si O O O O O O Si O Si O O O Si Si Si Si O O Si Si Si O O O Si O O O O O O Si Si Si O O O O O O Hf O O O Hf O Hf O O Hf Hf O Hf O O O O Hf O Hf Hf O O O O O O O O O O O O O O O O Hf O O Hf Hf O Hf O O O O Hf Hf Hf O Hf Hf Hf Hf O O O O O O Hf O O O O Hf Hf O O Hf Sc O O O O O Sc O O O O V V O O O O Sc O V O O V Sc", "tags": "010000111110011101010010010000100010011011011011111011111011000100110000112111222221222122211122112221212111111212222112121212211211222112112121111111111111111111111111", "positions_angstrom": [[1.488, 1.186, 7.238], [3.786, 1.125, 10.599], [5.208, 3.607, 6.582], [2.001, 6.512, 8.803], [0.108, 1.765, 7.932], [2.524, 10.424, 7.012], [10.472, 3.511, 11.503], [0.73, 3.178, 16.826], [1.512, 1.504, 11.813], [3.438, 0.924, 13.323], [6.255, 3.341, 13.068], [10.142, 4.735, 8.232], [2.964, 9.984, 8.53], [9.651, 8.828, 11.753], [5.194, 9.336, 9.967], [0.698, 2.765, 18.432], [0.076, 7.246, 5.438], [9.482, 7.199, 13.901], [6.92, 10.474, 6.45], [8.396, 10.014, 13.707], [5.449, 0.636, 6.784], [6.545, 5.991, 6.723], [6.565, 3.828, 14.605], [3.738, 6.014, 6.447], [5.057, 3.62, 8.198], [6.481, 3.859, 10.39], [7.717, 6.801, 5.967], [5.443, 2.107, 6.105], [2.614, 6.814, 5.614], [1.752, 9.341, 6.08], [2.363, 7.249, 10.227], [5.653, 4.68, 9.261], [9.348, 0.839, 7.423], [1.266, 7.563, 7.806], [7.005, 7.665, 10.391], [9.539, 5.99, 7.411], [3.376, 6.123, 8.032], [3.918, 7.454, 12.329], [9.524, 4.762, 11.097], [9.103, 8.836, 6.553], [6.794, 6.828, 17.067], [0.21, 1.721, 9.534], [10.342, 3.314, 7.452], [9.48, 1.032, 11.787], [6.667, 4.387, 11.906], [9.23, 7.217, 6.367], [2.858, 0.63, 11.88], [8.724, 10.138, 12.151], [4.537, 5.457, 10.075], [9.175, 4.559, 9.524], [0.126, 1.939, 11.142], [4.172, 0.146, 9.409], [2.497, 7.969, 11.718], [8.23, 4.711, 12.036], [10.158, 6.21, 11.422], [1.295, 7.639, 12.711], [10.191, 7.467, 12.462], [7.96, 9.428, 8.647], [2.585, 9.568, 11.497], [7.433, 10.176, 11.152], [6.523, 4.466, 6.156], [3.907, 4.44, 6.019], [3.986, 0.092, 6.264], [6.958, 9.2, 9.961], [1.427, 7.761, 6.19], [8.323, 10.082, 7.221], [0.881, 2.174, 15.603], [5.991, 2.723, 15.641], [5.176, 6.732, 6.256], [1.083, 5.178, 8.843], [6.45, 5.825, 8.374], [5.37, 0.556, 8.404], [7.946, 1.544, 20.276], [8.025, 5.434, 18.908], [7.889, 4.135, 22.599], [9.739, 0.276, 20.704], [6.12, 9.51, 19.008], [9.638, 5.552, 20.79], [7.89, 7.916, 23.978], [0.895, 6.67, 22.397], [4.39, 4.141, 22.609], [6.14, 5.252, 22.882], [4.388, 7.919, 23.984], [2.681, 8.026, 20.534], [6.14, 0.008, 22.891], [0.89, 4.14, 22.608], [9.64, 1.37, 24.371], [7.23, 7.79, 18.342], [2.639, 1.375, 24.378], [4.39, 2.671, 24.002], [6.14, 1.372, 24.368], [0.822, 6.901, 20.274], [7.825, 6.892, 20.299], [6.096, 0.241, 17.072], [2.64, 9.067, 24.415], [2.64, 3.82, 24.422], [3.714, 1.304, 16.212], [2.953, 6.248, 17.168], [9.636, 3.816, 24.42], [0.893, 9.394, 22.598], [4.382, 1.422, 22.415], [4.331, 0.063, 18.936], [2.638, 6.625, 24.362], [5.654, 7.853, 16.398], [7.888, 1.418, 22.413], [7.925, 2.905, 18.737], [2.725, 2.742, 20.103], [6.064, 8.076, 20.52], [1.029, 5.637, 15.06], [2.56, 4.376, 18.959], [6.146, 0.256, 20.712], [4.378, 6.67, 22.398], [9.812, 9.462, 18.62], [0.892, 7.917, 23.983], [6.142, 9.063, 24.41], [2.64, 0.013, 22.896], [7.89, 9.39, 22.592], [9.466, 8.034, 20.105], [9.393, 9.232, 16.731], [4.388, 9.394, 22.599], [2.595, 9.401, 19.064], [0.89, 2.67, 24.003], [6.296, 4.232, 19.018], [9.641, 6.62, 24.35], [0.876, 1.519, 20.253], [9.64, 5.251, 22.882], [2.639, 5.257, 22.887], [4.379, 6.783, 20.331], [6.195, 5.511, 20.725], [6.143, 3.817, 24.421], [6.108, 2.763, 20.543], [4.988, 2.595, 18.278], [6.138, 6.623, 24.349], [0.892, 1.422, 22.416], [7.89, 2.668, 23.999], [4.368, 5.108, 19.125], [9.725, 2.785, 20.537], [9.638, 9.061, 24.408], [2.551, 5.535, 20.74], [9.593, 4.194, 19.098], [9.641, 0.007, 22.892], [2.567, 0.254, 20.749], [7.888, 6.664, 22.395], [4.461, 1.596, 20.291], [5.145, 7.166, 10.684], [0.963, 0.185, 18.701], [4.332, 7.972, 18.58], [2.199, 3.99, 16.881], [8.068, 6.797, 16.064], [8.109, 4.13, 14.798], [2.676, 2.082, 14.722], [6.186, 7.786, 13.912], [3.137, 4.097, 14.52], [2.98, 9.017, 16.762], [3.654, 6.813, 14.932], [5.136, 6.609, 13.731], [2.581, 5.357, 15.5], [5.85, 5.789, 12.207], [0.816, 5.398, 18.918], [6.118, 5.407, 17.313], [9.974, 4.224, 16.858], [9.367, 5.475, 15.29], [0.981, 8.17, 18.67], [3.903, 7.671, 16.766], [7.943, -0.064, 18.962], [5.736, 5.263, 14.681], [5.241, 1.641, 16.813], [8.505, 8.666, 15.112]]}, "run_times": ["melt and quench of 2 cells with the learned potential PET-MAD, 64 runs (168 atoms): 1,994 to 5,073 s each on 4 vCPUs (AMD EPYC, Intel Xeon).", "r²SCAN relaxation, 128 runs (168 atoms): 128 to 999 s each on 16 vCPUs (AMD EPYC, Intel Xeon).", "HSE06 single point, 4 runs (168 atoms): 721 to 1,553 s each on 16 vCPUs (AMD EPYC, Intel Xeon)."]}